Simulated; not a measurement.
{"formula": "Cr5S6", "space_group": "P-31c", "property": "magnetic moments under pressure", "method": {"name": "r²SCAN, from cells of slightly less and more volume with the shape and atoms relaxed, at 0 K", "program": "dft", "known_error": "In our tests of r²SCAN on three strongly magnetic metals, the net moment's fall with pressure was within 12% of the measured one in two of them, but three times too small in YFe₂, and in 29 crystals whose d ln m/d ln V was 1 or more, another meta-GGA found no magnetic order in half, and typically differed by a factor of two in the rest."}, "notes": ["r²SCAN can give V, Cr or Mn moments that are too large, or that the real metal lacks, and may then make it far too soft. In one test, on ten metals in which a third or more of the atoms were of those elements and had at least 1 μB, three bulk moduli were 24 to 43% below the measured ones, and the rest within 18%.", "The remaining notes are on the crystal's structure and ground state.", "Without a U, r²SCAN can turn an insulating sulfide or selenide with moments into a metal, as r²SCAN did GaV₄S₈ in our tests, though most such metals had no gap in HSE06 either.", "r²SCAN can give a metal moments that are too large, or that the real one lacks, and can choose the wrong order.", "r²SCAN's large moments on Cr made several metals' volumes over 5% too large in our tests."], "caution": "The crystal's structure or ground state is in some doubt; see the notes after the results.", "structure": {"cell": {"a": 6.026, "c": 11.624}, "sites": [["Cr", "2a", 0, 0, 0.25], ["Cr", "2b", 0, 0, 0], ["Cr", "2c", "1/3", "2/3", 0.25], ["Cr", "4f", "1/3", "2/3", -0.0075], ["S", "12i", 0.0093, 0.3382, 0.1195]], "relaxed_in": "r²SCAN", "starting_structure": "a measured one from the Crystallography Open Database"}, "values": {"log_moment_slope_with_log_volume": 0.47, "hydrostatic_bulk_modulus_GPa": 82.5}, "ground_state": {"method": "r²SCAN", "program": "dft", "energy_above_hull_meV_per_atom": 0, "magnetic_order": "ferrimagnetic"}, "notes_on_the_results": {"notes": ["With 2% less and more volume (steps of 0.02 in ln V), and the shape and atoms relaxed, in the same magnetic order, the pressure changes by +1.71 and −1.59 GPa, which is a bulk modulus of 82.5 GPa. Each 1% of volume changes a by 0.35% and c by 0.30%.", "The integral of the spin density's size, which is 1.64 μB per atom, changes by −0.97% when squeezed and by +0.92% when stretched, so d ln m/d ln V is 0.47. The net moment changes by −0.038 and +0.030 μB per formula unit.", "The remaining notes are on the crystal's structure and ground state.", "The Cr ions lie on a symmetry axis and, by a rough count from the net moment, may have their d level partly filled, and no run started from a Jahn–Teller distortion that alternates from ion to ion. So r²SCAN could have missed a gap that needs such a distortion, or an order of the orbitals or charges."]}, "run_times": {"this_property": ["r²SCAN relaxation in a fixed cell, 5 runs (22 atoms, 320 k-points, spin-polarised): from 35 s (1 step) to 69 s (4 steps) on 16 vCPUs (AMD EPYC), summing to 3.9 min."]}}